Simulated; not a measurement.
{"series": "Core levels after adsorption of single atoms on bare TiN(100)", "what_changes": "the element", "about": "These values are gathered from the members' own records, and the series may have further members that aren't given here. A pair of members is compared in the methods that have both. The methods disagree on it if two put it in opposite orders, each by more than any stated margin, and it's otherwise too close to tell if one is within that margin. Signs are counted likewise. A percentage is null where the mean size is within the margin. Agreement between methods doesn't show that they're right.", "quantities": [{"quantity": "shift from the substrate's own line, of a surface atom that the species has changed, in eV", "methods_and_checks": ["Plane-wave PAW DFT in VASP 6.6.1, as the difference of total energies with and without a core hole, corrected on a surface for the hole's periodic images. Each functional takes the same structure, which r²SCAN+rVV10 in our DFT code relaxed, mostly from a learned potential's proposal. Each element's binding energies are tied to one measured line, so the functionals' agreement on their size shows little, and it's their changes between members that test them. The runs have a frozen core, and on our test molecules r²SCAN's 2p shifts of Al, Si, P and S were on average 6 to 7% larger than all-electron PySCF's, by up to 0.6 eV, and some metals' were off by as large a share or more. A small shift whose initial- and final-state parts nearly cancel can be off by a larger one. A member with unlike atoms of an element gives the sort that its note names. Unless the quantity names an element, that atom can be of another element from one member to the next, as the one that binds comes first. Outside metals each face has its own zero, its vacuum level, so a change of binding energy between faces includes that of their potentials, and spectra wouldn't show it as it stands. Members can differ in their site and coverage, and their own records have the known errors."], "members": [{"member": "H", "note": "2p3/2 of surface Ti bonded to H and 5 N; its sort is unchecked against measurements", "r²SCAN": 0.28, "RPBE": 0.18, "PBEsol": 0.13}, {"member": "N", "note": "2p3/2 of surface Ti bonded to 4 N, and to N of the species; its sort is unchecked against measurements", "r²SCAN": -0.08, "RPBE": -0.1, "PBEsol": -0.11}, {"member": "O", "note": "2p3/2 of surface Ti bonded to 5 N, and to O of the species; its sort is unchecked against measurements", "r²SCAN": 0.35, "RPBE": 0.27, "PBEsol": 0.22}, {"member": "F", "note": "2p3/2 of surface Ti bonded to 5 N, and to F of the species; its sort is unchecked against measurements", "r²SCAN": 0.89, "RPBE": 0.79, "PBEsol": 0.78}, {"member": "S", "note": "2p3/2 of surface Ti bonded to 5 N, and to S of the species; its sort is unchecked against measurements", "r²SCAN": 0.47, "RPBE": 0.36, "PBEsol": 0.31}, {"member": "Cl", "note": "2p3/2 of surface Ti bonded to 5 N, and to Cl of the species; its sort is unchecked against measurements", "r²SCAN": 0.53, "RPBE": 0.44, "PBEsol": 0.43}, {"member": "Br", "note": "2p3/2 of surface Ti bonded to 5 N, and to Br of the species; its sort is unchecked against measurements", "r²SCAN": 0.44, "RPBE": 0.36, "PBEsol": 0.35}], "agreement": {"margin": 0.1, "all methods": {"on_each_member's_sign": {"agree": 6, "disagree": 0, "too_close_to_tell": 1}, "on_each_pair's_order": {"agree": 15, "disagree": 0, "too_close_to_tell": 6}}, "RPBE against r²SCAN": {"on_each_member's_sign": {"agree": 6, "disagree": 0, "too_close_to_tell": 1}, "on_each_pair's_order": {"agree": 15, "disagree": 0, "too_close_to_tell": 6}, "mean_difference": -0.0829, "mean_absolute_difference_as_percent_of_the_mean_size": 19.1, "mean_absolute_difference_in_changes_between_members_as_percent_of_their_mean_size": 9.3}, "PBEsol against r²SCAN": {"on_each_member's_sign": {"agree": 6, "disagree": 0, "too_close_to_tell": 1}, "on_each_pair's_order": {"agree": 15, "disagree": 0, "too_close_to_tell": 6}, "mean_difference": -0.11, "mean_absolute_difference_as_percent_of_the_mean_size": 25.3, "mean_absolute_difference_in_changes_between_members_as_percent_of_their_mean_size": 15.3}}}]}